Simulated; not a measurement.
{"material": "amorphous Hf₀.₇Al₀.₃O₁.₃₅N₀.₃₄ on GaN", "family": "amorphous insulators on GaN and silicon carbide", "design": {"channel": "GaN", "host": "Hf", "guest": "Al", "share": 0.3, "nitrogen": 0.2}, "what": "one cell of amorphous Hf₀.₇Al₀.₃O₁.₃₅N₀.₃₄", "formula": "Al12Hf28N14O53", "method": "Quenched from the melt with the learned potential PET-MAD, which also gave the vibrations, and relaxed with its cell in r²SCAN (our DFT code). The gap with vibrations is from one snapshot, so its difference from the gap at rest is noisy. A gap is at Γ. It passes over one filled level for every 20 anions, and up to as many empty ones that are spread over fewer than ten atoms. The optical permittivity is from r²SCAN in VASP.", "check_against_measurements": {"summary": "Barriers for holes were compared with 18 photoemission values from three groups, mostly of simple oxides on GaN. A change of insulator within one group's values was 0.63 eV off, against 1.03 eV for predicting no change, but among the metal oxides alone it was hardly better than predicting no change. Barriers for electrons failed the same check (1.6 eV off, no better than no change), and oxynitrides, the interface's own dipole and the other properties are unchecked.", "properties": {"barrier for holes": {"bar": "missed, with an error in a change of 0.63 eV, where 0.5 was allowed and predicting no change gives 1.03", "least_change_taken_as_resolved": "0.65 eV"}}, "failed": {"barrier for electrons": "an error in a change of 1.63 eV, against a bar of 0.50 and 1.60 for predicting no change"}}, "known_limit": "Against 12 measured cases on GaN and SiC, ten of this method's conduction edges were within about 0.8 eV, as often high as low. MgO's was about 3 eV too low, and that of an oxide of Al and Ti 1.5 eV too high. So a change in the barrier for electrons between insulators was no better than predicting none.", "caveats": ["By our own rule, a cell is partly crystallised if its cations' strongest Bragg peak is over half a perfect crystal's. Glassy ones have 0.15 to 0.4 of it, and some lie between.", "The hybrid's gaps of these glasses can miss those of real films by about 2 eV either way. Silica's is 9.9 eV against a measured 8.9 (Afanas'ev and Stesmans, 2000), and MgO's barriers on GaN are 2.3 eV for holes and 0.1 for electrons, against a measured 1.2 and 2.8 (Supardan and colleagues, 2019)."], "quench_ps": 13.8, "partly_crystallised": false, "density_g_cm3": 8.001, "optical_permittivity_zz": 4.472, "gap_ev": {"r2scan": 3.586, "hse06": 4.442, "dielectric_dependent_pbe0": 4.977, "dielectric_dependent_pbe0_with_vibrations": 4.926}, "cations": {"Al": {"anions_around": 4.5, "median_bond_angstrom": 1.825}, "Hf": {"anions_around": 6.321, "median_bond_angstrom": 2.136}}, "largest_force_left_ev_angstrom": 0.028, "structure_from_learned_potential": {"lattice_angstrom": [[10.983, 0.0, 0.0], [0.0, 10.983, 0.0], [0.0, 0.0, 10.983]], "sites_fractional": [["O", 0.1853, 0.5799, 0.6778], ["Hf", 0.119, 0.2976, 0.2471], ["O", 0.3332, 0.3421, 0.5852], ["O", 0.2215, 0.2267, 0.3854], ["Al", 0.9906, 0.4019, 0.0014], ["Al", 0.0722, 0.1012, 0.0657], ["Al", 0.2515, 0.4971, 0.0917], ["Hf", 0.3404, 0.3811, 0.4004], ["Hf", 0.621, 0.6873, 0.7252], ["Hf", 0.0089, 0.2836, 0.7535], ["N", 0.5561, 0.2473, 0.6093], ["O", 0.6448, 0.4861, 0.237], ["O", 0.5091, 0.0055, 0.3188], ["O", 0.7533, 0.5702, 0.4575], ["O", 0.1188, 0.0977, 0.2247], ["O", 0.9142, 0.0757, 0.0174], ["O", 0.4596, 0.8929, 0.091], ["Hf", 0.6991, 0.2247, 0.9565], ["O", 0.3704, 0.0535, 0.8406], ["O", 0.3339, 0.8071, 0.4524], ["O", 0.5039, 0.462, 0.466], ["O", 0.9993, 0.635, 0.4879], ["O", 0.1108, 0.6965, 0.2483], ["Hf", 0.5851, 0.8588, 0.2281], ["O", 0.9816, 0.73, 0.9829], ["N", 0.4279, 0.0391, 0.5434], ["O", 0.0663, 0.264, 0.0691], ["O", 0.5253, 0.7107, 0.5663], ["O", 0.0829, 0.4169, 0.8598], ["N", 0.7494, 0.2507, 0.4033], ["O", 0.2802, 0.7923, 0.9385], ["O", 0.8248, 0.8934, 0.8811], ["Hf", 0.2885, 0.7096, 0.3048], ["Hf", 0.9102, 0.7352, 0.7981], ["Hf", 0.3345, 0.6621, 0.5946], ["Hf", 0.0509, 0.9436, 0.3097], ["O", 0.4429, 0.2383, 0.336], ["N", 0.0393, 0.867, 0.7486], ["O", 0.6081, 0.8902, 0.7218], ["Hf", 0.904, 0.3179, 0.4905], ["O", 0.3348, 0.1218, 0.1359], ["Hf", 0.7782, 0.4528, 0.7831], ["Hf", 0.2302, 0.9209, 0.8206], ["O", 0.93, 0.9144, 0.4674], ["N", 0.826, 0.3141, 0.661], ["O", 0.7266, 0.1207, 0.7921], ["O", 0.4756, 0.7026, 0.2706], ["Hf", 0.4527, 0.7145, 0.0214], ["Al", 0.9687, 0.9855, 0.8819], ["N", 0.653, 0.4012, 0.9147], ["Hf", 0.577, 0.1725, 0.44], ["Hf", 0.5709, 0.9094, 0.5416], ["Al", 0.2957, 0.9341, 0.5493], ["N", 0.1244, 0.9798, 0.9655], ["O", 0.2305, 0.8871, 0.2327], ["Hf", 0.595, 0.5938, 0.3833], ["Hf", 0.0412, 0.9977, 0.6121], ["O", 0.6601, 0.8044, 0.3995], ["Hf", 0.3245, 0.0851, 0.3044], ["O", 0.9344, 0.5637, 0.7323], ["O", 0.3104, 0.4371, 0.9536], ["Hf", 0.3675, 0.1779, 0.6795], ["Hf", 0.8345, 0.7867, 0.1036], ["O", 0.199, 0.2515, 0.7495], ["N", 0.8644, 0.7075, 0.2657], ["O", 0.6234, 0.0341, 0.9678], ["Hf", 0.9813, 0.5626, 0.2333], ["Al", 0.6883, 0.9708, 0.8355], ["O", 0.7422, 0.9372, 0.1684], ["O", 0.3041, 0.8241, 0.675], ["Al", 0.0435, 0.5485, 0.6131], ["O", 0.9828, 0.1001, 0.7629], ["N", 0.6516, 0.7261, 0.0896], ["O", 0.2151, 0.0376, 0.6622], ["Hf", 0.8463, 0.7266, 0.4561], ["Al", 0.8212, 0.0748, 0.1514], ["Hf", 0.4464, 0.0656, 0.006], ["Al", 0.4767, 0.3889, 0.9417], ["Al", 0.7092, 0.1896, 0.6505], ["Hf", 0.1423, 0.8001, 0.0703], ["O", 0.96, 0.1455, 0.517], ["O", 0.5107, 0.2383, 0.0013], ["N", 0.8581, 0.4805, 0.1012], ["O", 0.2905, 0.6562, 0.1132], ["Al", 0.8362, 0.0658, 0.4382], ["O", 0.1639, 0.9733, 0.4564], ["N", 0.9658, 0.3885, 0.3186], ["Hf", 0.7784, 0.3568, 0.2415], ["N", 0.7006, 0.0451, 0.5321], ["N", 0.2593, 0.4162, 0.2357], ["O", 0.8828, 0.3209, 0.8964], ["O", 0.6365, 0.5044, 0.6807], ["Al", 0.5009, 0.4096, 0.6373], ["O", 0.496, 0.53, 0.0362], ["O", 0.2895, 0.5748, 0.4349], ["O", 0.0893, 0.5049, 0.0868], ["O", 0.4297, 0.3291, 0.7909], ["Hf", 0.6828, 0.5447, 0.0483], ["O", 0.0481, 0.3882, 0.5949], ["O", 0.4085, 0.5359, 0.7011], ["Hf", 0.2573, 0.4259, 0.7754], ["O", 0.5055, 0.7168, 0.8551], ["O", 0.8997, 0.0628, 0.2913], ["O", 0.7529, 0.6307, 0.8672], ["O", 0.993, 0.8897, 0.1486], ["O", 0.7919, 0.75, 0.649], ["N", 0.7455, 0.2179, 0.1331]]}, "structure_after_r2scan": {"lattice_angstrom": [[11.085, -0.121, -0.017], [-0.121, 10.819, -0.119], [-0.017, -0.119, 11.018]], "sites_fractional": [["O", 0.1878, 0.5786, 0.6716], ["Hf", 0.1138, 0.311, 0.2367], ["O", 0.3348, 0.3469, 0.589], ["O", 0.2002, 0.2389, 0.3847], ["Al", 0.994, 0.4149, 0.0024], ["Al", 0.0711, 0.1064, 0.0598], ["Al", 0.2522, 0.4981, 0.0937], ["Hf", 0.3364, 0.3748, 0.4], ["Hf", 0.614, 0.6901, 0.7274], ["Hf", 0.0079, 0.291, 0.7581], ["N", 0.5546, 0.2464, 0.6144], ["O", 0.6286, 0.4706, 0.2226], ["O", 0.5576, 0.9956, 0.345], ["O", 0.76, 0.5531, 0.4151], ["O", 0.1137, 0.1128, 0.2155], ["O", 0.9159, 0.0768, 0.0144], ["O", 0.4705, 0.8953, 0.1051], ["Hf", 0.7005, 0.2215, 0.9611], ["O", 0.3705, 0.0603, 0.8393], ["O", 0.3462, 0.8137, 0.4448], ["O", 0.5033, 0.4595, 0.4621], ["O", 0.9911, 0.6216, 0.4814], ["O", 0.1137, 0.7069, 0.2674], ["Hf", 0.6006, 0.8577, 0.2292], ["O", 0.9919, 0.7286, 0.9767], ["N", 0.427, 0.0369, 0.5482], ["O", 0.0651, 0.2713, 0.0579], ["O", 0.5218, 0.7144, 0.5696], ["O", 0.0859, 0.4328, 0.8641], ["N", 0.7423, 0.2616, 0.4018], ["O", 0.2939, 0.8119, 0.9388], ["O", 0.8253, 0.8927, 0.8757], ["Hf", 0.2954, 0.7116, 0.3019], ["Hf", 0.9122, 0.7334, 0.8006], ["Hf", 0.3373, 0.6613, 0.5902], ["Hf", 0.0274, 0.8875, 0.3129], ["O", 0.4244, 0.2183, 0.3492], ["N", 0.0376, 0.8684, 0.7467], ["O", 0.6115, 0.8903, 0.7166], ["Hf", 0.9025, 0.3104, 0.4907], ["O", 0.3362, 0.1122, 0.1371], ["Hf", 0.7743, 0.4537, 0.7805], ["Hf", 0.2328, 0.9273, 0.8139], ["O", 0.9213, 0.9006, 0.4843], ["N", 0.8272, 0.3126, 0.6621], ["O", 0.7296, 0.1225, 0.7963], ["O", 0.4762, 0.696, 0.2603], ["Hf", 0.4547, 0.7177, 0.0278], ["Al", 0.9682, 0.9875, 0.8773], ["N", 0.6515, 0.3963, 0.913], ["Hf", 0.576, 0.1715, 0.4379], ["Hf", 0.5658, 0.9104, 0.5327], ["Al", 0.2913, 0.9349, 0.543], ["N", 0.1256, 0.9839, 0.9577], ["O", 0.2282, 0.894, 0.2271], ["Hf", 0.5918, 0.5842, 0.3652], ["Hf", 0.041, 0.9984, 0.6112], ["O", 0.6627, 0.7808, 0.399], ["Hf", 0.2789, 0.0841, 0.2972], ["O", 0.9347, 0.5622, 0.7265], ["O", 0.3082, 0.4335, 0.9575], ["Hf", 0.3706, 0.1796, 0.6789], ["Hf", 0.8435, 0.7744, 0.1029], ["O", 0.1953, 0.2579, 0.7515], ["N", 0.8883, 0.7435, 0.2817], ["O", 0.6204, 0.0319, 0.9652], ["Hf", 0.9805, 0.571, 0.2581], ["Al", 0.6895, 0.9694, 0.8343], ["O", 0.7495, 0.9314, 0.152], ["O", 0.2894, 0.8223, 0.6651], ["Al", 0.0448, 0.5458, 0.6103], ["O", 0.9841, 0.1044, 0.7632], ["N", 0.6589, 0.7196, 0.098], ["O", 0.2151, 0.041, 0.6559], ["Hf", 0.8345, 0.7175, 0.4691], ["Al", 0.8317, 0.0713, 0.1547], ["Hf", 0.4462, 0.0626, 0.0065], ["Al", 0.4748, 0.386, 0.9438], ["Al", 0.7061, 0.1868, 0.6541], ["Hf", 0.1501, 0.816, 0.0617], ["O", 0.9539, 0.1383, 0.5183], ["O", 0.5113, 0.2367, 0.0068], ["N", 0.8572, 0.5173, 0.1166], ["O", 0.2831, 0.6629, 0.1073], ["Al", 0.8362, 0.0446, 0.446], ["O", 0.1541, 0.9608, 0.4496], ["N", 0.9628, 0.3878, 0.3203], ["Hf", 0.7759, 0.3616, 0.2491], ["N", 0.701, 0.0487, 0.5383], ["N", 0.2706, 0.4171, 0.2339], ["O", 0.8832, 0.3361, 0.9006], ["O", 0.6382, 0.5052, 0.6756], ["Al", 0.5008, 0.4114, 0.6359], ["O", 0.493, 0.5334, 0.0314], ["O", 0.2899, 0.5774, 0.4301], ["O", 0.0896, 0.4993, 0.1125], ["O", 0.4284, 0.3349, 0.793], ["Hf", 0.6807, 0.5405, 0.047], ["O", 0.0468, 0.3838, 0.5952], ["O", 0.4148, 0.5457, 0.7043], ["Hf", 0.2592, 0.4302, 0.7775], ["O", 0.5155, 0.7315, 0.8669], ["O", 0.8958, 0.0381, 0.2992], ["O", 0.7543, 0.6309, 0.8704], ["O", 0.9984, 0.8968, 0.1372], ["O", 0.7868, 0.7372, 0.6497], ["N", 0.7596, 0.2192, 0.1349]]}, "run_times": ["r²SCAN and HSE06 on the channel's crystal in our DFT code (4 atoms): 11 s on 16 vCPUs (Intel Xeon).", "melt, quench and vibrations of the glass with PET-MAD, 6 runs (107 atoms): 1,385 to 3,462 s each on 4 vCPUs (AMD EPYC, Intel Xeon).", "r²SCAN relaxation of the glass in our DFT code, 6 runs (107 atoms): 176 to 462 s each on 16 vCPUs (AMD EPYC, Intel Xeon).", "levels of the glass in our DFT code, once with HSE06 and twice with dielectric-dependent PBE0, 6 runs (107 atoms): 370 to 725 s each on 16 vCPUs (AMD EPYC, Intel Xeon).", "melt and quench of the insulator on the channel with PET-MAD, 10 runs (291 atoms): 1,362 to 1,567 s each on 16 vCPUs (AMD EPYC).", "r²SCAN relaxation of the stack in our DFT code, 10 runs (381 atoms): 504 to 1,273 s each on 16 vCPUs (Intel Xeon)."]}